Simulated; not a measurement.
{"formula": "Li2ZnGeO4", "space_group": "Pc", "property": "phonon spectrum", "method": {"name": "harmonic phonons by finite displacements in r²SCAN", "program": "The DFT code for the forces and phonopy 4.13 for the interpolation, with our own scripts for the force constants and sums", "known_error": "In our tests of r²SCAN on insulators without moments, the highest optical frequency at Γ, without any longitudinal shift, was typically 1.3% from the measured one (91 crystals) and the entropy at 298 K 1.2% (62), with nine in ten within about 6 and 4%, but one soft polar mode was 30% too low."}, "notes": ["The force constants are from frozen waves at 8 distinct wavevectors, on a superlattice that is at least 10 Å across.", "The LO–TO splitting is from Born charges and ε∞ found by perturbation theory with r²SCAN.", "The optical frequencies at Γ are without the shift of the longitudinal modes.", "The sums over the modes are given whether or not the crystal survives to each temperature, and leave out anharmonicity and thermal expansion.", "An instability between the calculated wavevectors could be missed, as could a weak one to a uniform strain.", "The Debye temperature is that of a Debye spectrum with the same mean frequency, and can lie far from the usual one, which rests on the sound waves.", "The dispersion's lines are in the reciprocal axes of the conventional cell, and run from Γ up to the wave that doubles the primitive cell. A point with * is interpolated, which is least sure for the lowest branches, and can make a real mode imaginary. At ζ = 0 the longitudinal modes have their shift for that direction.", "Wavevectors q are in the reciprocal axes of the conventional cell.", "The remaining notes are on the crystal's structure and ground state.", "The gap in r²SCAN is typically 20 to 30% too narrow, by our tests."], "values": {"has_imaginary_modes": false, "highest_frequency_cm-1": 814, "optical_frequencies_at_gamma_cm-1": [116, 122, 129, 140, 176, 191, 205, 208, 214, 243, 269, 297, 313, 318, 329, 330, 363, 389, 404, 415, 420, 425, 426, 429, 432, 435, 444, 450, 453, 455, 470, 476, 489, 493, 496, 505, 553, 700, 703, 711, 715, 721, 743, 746, 751], "highest_longitudinal_frequency_at_gamma_cm-1": 814, "frequencies_at_zone_boundary_cm-1": {"q = (0, 1/2, 0)": [77, 87, 96, 104, 115, 123, 167, 171, 183, 184, 202, 205, 244, 267, 280, 298, 310, 321, 344, 347, 399, 410, 411, 413, 423, 429, 435, 437, 444, 447, 453, 453, 462, 477, 479, 494, 502, 516, 544, 554, 700, 707, 711, 716, 738, 744, 763, 805], "q = (0, 0, 1/2)": [84, 84, 86, 86, 123, 123, 176, 176, 196, 196, 211, 211, 259, 259, 309, 309, 320, 320, 346, 346, 401, 401, 414, 414, 425, 425, 432, 432, 447, 447, 452, 452, 458, 458, 483, 483, 494, 494, 570, 570, 704, 704, 718, 718, 747, 747, 774, 774], "q = (1/2, 0, 1/2)": [88, 88, 93, 93, 124, 124, 153, 153, 178, 178, 188, 188, 246, 246, 277, 277, 295, 295, 368, 368, 405, 405, 418, 418, 426, 426, 440, 440, 447, 447, 463, 463, 482, 482, 491, 491, 524, 524, 540, 540, 706, 706, 718, 718, 748, 748, 769, 769], "q = (0, 1/2, 1/2)": [99, 99, 102, 102, 138, 138, 171, 171, 187, 187, 208, 208, 265, 265, 283, 283, 318, 318, 340, 340, 411, 411, 415, 415, 427, 427, 432, 432, 443, 443, 448, 448, 465, 465, 477, 477, 509, 509, 555, 555, 708, 708, 711, 711, 751, 751, 778, 778], "q = (1/2, 0, 0)": [102, 103, 110, 116, 123, 127, 158, 163, 179, 190, 195, 212, 219, 237, 275, 275, 303, 331, 348, 359, 395, 413, 413, 422, 432, 433, 437, 444, 445, 448, 453, 464, 466, 470, 475, 492, 525, 528, 550, 551, 703, 708, 719, 725, 752, 757, 763, 768], "q = (1/2, 1/2, 1/2)": [109, 109, 118, 118, 135, 135, 156, 156, 179, 179, 187, 187, 236, 236, 252, 252, 306, 306, 333, 333, 408, 408, 421, 421, 426, 426, 446, 446, 449, 449, 469, 469, 490, 490, 505, 505, 518, 518, 535, 535, 707, 707, 716, 716, 760, 760, 766, 766], "q = (1/2, 1/2, 0)": [115, 118, 122, 125, 133, 138, 150, 163, 184, 190, 199, 204, 240, 247, 251, 272, 291, 312, 328, 329, 400, 417, 420, 425, 429, 432, 436, 438, 447, 456, 461, 463, 466, 480, 490, 494, 517, 530, 544, 548, 709, 715, 723, 725, 748, 761, 764, 765]}, "dispersion_cm-1": {"(ζ, 0, 0)": {"ζ = 0": [0, 0, 0, 116, 122, 129, 140, 177, 191, 205, 211, 214, 243, 269, 297, 317, 318, 329, 330, 365, 389, 409, 415, 420, 425, 426, 432, 433, 443, 447, 450, 455, 469, 470, 483, 489, 493, 504, 553, 567, 702, 708, 711, 721, 743, 745, 751, 796], "ζ = 1/4*": [67, 71, 107, 109, 116, 126, 156, 174, 186, 186, 196, 207, 238, 248, 286, 293, 303, 328, 346, 367, 393, 413, 416, 424, 429, 431, 436, 437, 441, 446, 457, 459, 468, 469, 478, 488, 507, 512, 555, 559, 706, 707, 711, 725, 747, 749, 756, 785], "ζ = 1/2": [102, 103, 110, 116, 123, 127, 158, 163, 179, 190, 195, 212, 219, 237, 275, 275, 303, 331, 348, 359, 395, 413, 413, 422, 432, 433, 437, 444, 445, 448, 453, 464, 466, 470, 475, 492, 525, 528, 550, 551, 703, 708, 719, 725, 752, 757, 763, 768]}, "(0, ζ, 0)": {"ζ = 0": [0, 0, 0, 116, 122, 129, 140, 176, 192, 205, 208, 219, 243, 271, 298, 313, 319, 329, 332, 363, 389, 404, 416, 420, 425, 427, 429, 435, 438, 444, 453, 455, 463, 476, 488, 490, 496, 505, 548, 560, 700, 703, 712, 715, 737, 746, 751, 814], "ζ = 1/4*": [47, 49, 93, 114, 120, 128, 142, 171, 187, 198, 205, 211, 243, 260, 289, 312, 314, 324, 341, 356, 394, 408, 414, 420, 425, 430, 432, 433, 437, 443, 450, 459, 466, 475, 484, 489, 502, 508, 548, 557, 700, 706, 711, 715, 737, 745, 757, 810], "ζ = 1/2": [77, 87, 96, 104, 115, 123, 167, 171, 183, 184, 202, 205, 244, 267, 280, 298, 310, 321, 344, 347, 399, 410, 411, 413, 423, 429, 435, 437, 444, 447, 453, 453, 462, 477, 479, 494, 502, 516, 544, 554, 700, 707, 711, 716, 738, 744, 763, 805]}, "(0, 0, ζ)": {"ζ = 0": [0, 0, 0, 116, 122, 129, 140, 179, 191, 205, 208, 214, 243, 269, 297, 313, 318, 330, 330, 365, 389, 405, 415, 420, 426, 426, 432, 434, 439, 450, 450, 454, 455, 470, 485, 489, 493, 503, 553, 577, 703, 711, 714, 721, 743, 746, 751, 790], "ζ = 1/4*": [44, 44, 72, 112, 115, 132, 158, 177, 192, 202, 210, 212, 252, 263, 301, 313, 319, 325, 336, 359, 394, 404, 414, 418, 425, 428, 429, 433, 442, 451, 451, 453, 454, 466, 486, 486, 490, 500, 560, 575, 703, 707, 715, 721, 746, 746, 758, 786], "ζ = 1/2": [84, 84, 86, 86, 123, 123, 176, 176, 196, 196, 211, 211, 259, 259, 309, 309, 320, 320, 346, 346, 401, 401, 414, 414, 425, 425, 432, 432, 447, 447, 452, 452, 458, 458, 483, 483, 494, 494, 570, 570, 704, 704, 718, 718, 747, 747, 774, 774]}}, "density_of_states": {"bin_width_cm-1": 50, "percent_of_modes": [0, 4, 9, 9, 5, 6, 7, 3, 19, 13, 6, 2, 0, 0, 11, 6, 0]}, "mean_frequency_cm-1": 401, "mean_frequency_by_element_cm-1": {"Li": 423, "Zn": 189, "Ge": 296, "O": 468}, "debye_temperature_of_the_mean_frequency_K": 769, "widest_gap_cm-1": 123, "branch_groups": [{"branches": 20, "range_cm-1": [0, 374], "kinetic_energy_percent": {"O": 41, "Zn": 26, "Ge": 22, "Li": 11}}, {"branches": 20, "range_cm-1": [389, 577], "kinetic_energy_percent": {"Li": 49, "O": 45}}, {"branches": 4, "range_cm-1": [700, 728], "kinetic_energy_percent": {"O": 83, "Ge": 17}}, {"branches": 4, "range_cm-1": [737, 814], "kinetic_energy_percent": {"O": 88}}], "zero_point_energy_meV_per_atom": 74.5, "vibrational_free_energy_meV_per_atom": {"50 K": 74, "100 K": 73, "200 K": 66, "298 K": 53, "600 K": -24, "1000 K": -180}, "vibrational_entropy_J_per_K_mol_atoms": {"50 K": 0.9, "100 K": 3.5, "200 K": 10.2, "298 K": 16.6, "600 K": 31.1, "1000 K": 43.1}, "isochoric_heat_capacity_J_per_K_mol_atoms": {"50 K": 2.1, "100 K": 6.2, "200 K": 13.6, "298 K": 18.1, "600 K": 22.8, "1000 K": 24.1}, "isochoric_specific_heat_at_298_K_J_per_g_K": 0.669, "mean_on_site_force_constant_N_per_m": {"Li": 77, "Zn": 190, "Ge": 592, "O": 246}, "rms_displacement_along_one_axis_at_298_K_Å": {"Li": 0.104, "Zn": 0.085, "Ge": 0.071, "O": 0.085}, "rms_displacement_along_one_axis_at_0_K_Å": {"Li": 0.079, "Zn": 0.043, "Ge": 0.036, "O": 0.055}, "rms_displacement_by_axis_at_298_K_Å": {"Li": {"a": 0.107, "b": 0.104, "c": 0.104}, "Zn": {"a": 0.088, "b": 0.081, "c": 0.088}, "Ge": {"a": 0.073, "b": 0.068, "c": 0.073}, "O": {"a": 0.086, "b": 0.083, "c": 0.086}}}, "structure": {"cell": {"a": 5.028, "b": 5.421, "c": 8.069, "beta": 128.33}, "sites": [["Li", "2a", 0, 0.164, 0], ["Li", "2a", 0.2512, 0.3282, 0.7515], ["Zn", "2a", 0.7462, 0.3343, 0.2477], ["Ge", "2a", 0.4946, 0.1682, 0.5003], ["O", "2a", 0.1436, 0.1751, 0.4997], ["O", "2a", 0.3778, 0.3221, 0.2711], ["O", "2a", 0.6083, 0.1386, 0.0005], ["O", "2a", 0.8375, 0.3211, 0.7289]], "relaxed_in": "r²SCAN", "starting_structure": "a calculated one from the Materials Project"}, "ground_state": {"method": "r²SCAN", "program": "dft", "energy_above_hull_meV_per_atom": 0, "magnetic_order": "none"}, "notes_on_the_results": {"notes": ["The zone's boundary is listed only where a wave doubles the cell. The softest mode there has 41% of its kinetic energy on Zn, 31% on Ge and 24% on O. Zn moves furthest."]}, "run_times": {"this_property": ["r²SCAN single point, 49 runs (16 atoms, 64 k-points): 7 to 8 s each on 4 vCPUs (AMD EPYC), summing to 5.8 min.", "r²SCAN single point, 168 runs (32 atoms, 32 k-points): 5 to 37 s each on 16 vCPUs, summing to 27 min.", "r²SCAN DFPT permittivity and Born charges with their ground state (16 atoms, 54 k-points, further k-points of its own for the field's response): 22 s on 4 vCPUs (AMD EPYC 9R45).", "phonopy, phonon spectrum and thermal properties from given force constants (16 atoms): 4 s on 4 vCPUs (AMD EPYC).", "phonopy, phonon density of states from given force constants (16 atoms): 5 s on 4 vCPUs (Intel Xeon).", "phonopy, phonon dispersion from given force constants (16 atoms): 1 s on 4 vCPUs (AMD EPYC).", "Together these used 7.7 vCPU-hours."]}}